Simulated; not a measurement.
{"formula": "CsRbPb2Sb2", "space_group": "P3m1", "property": "refractive index and optical absorption", "method": {"name": "r²SCAN+rVV10 by independent particles, moved to HSE06's gap, without excitons, local fields, phonons or spin–orbit coupling", "program": "dft", "known_error": "In our test on PbTe, whose gap spin–orbit coupling nearly closes, this method falsely made it a solar cell of 28% efficiency."}, "notes": ["The onsets share the error of HSE06's gap. In our tests on 56 compounds of Tl, Pb or Bi, HSE06 without spin–orbit coupling missed the measured gap by 0.5 eV on average, and was usually too wide.", "Coordinates of k are in the reciprocal axes of the conventional cell.", "The remaining notes are on the crystal's structure and ground state.", "The ground state's two gaps alone don't show whether spin–orbit coupling has inverted the bands.", "Without spin–orbit coupling, the gap in r²SCAN+rVV10 of a compound of Pb, Bi or Po can be far wider than the real one, as it is in PbTe and Bi₂Te₃.", "With spin–orbit coupling a gap in r²SCAN+rVV10 is usually too narrow, unless the bands are inverted, so it needn't be nearer the real one than the gap without."], "caution": "Some of these results are doubtful; see the notes after them.", "structure": {"cell": {"a": 4.591, "c": 13.497}, "sites": [["Cs", "1a", 0, 0, 0], ["Rb", "1b", "1/3", "2/3", 0.5007], ["Pb", "1c", "2/3", "1/3", 0.2159], ["Pb", "1c", "2/3", "1/3", 0.7013], ["Sb", "1a", 0, 0, 0.3211], ["Sb", "1b", "1/3", "2/3", 0.8065]], "relaxed_in": "r²SCAN+rVV10", "starting_structure": "a calculated one from the Open Quantum Materials Database"}, "values": {"refractive_index_at_long_wavelengths": 3.43, "electronic_permittivity": 11.8, "refractive_index_at_589_nm": 3.74, "refractive_index_at_589_nm_by_polarisation": {"across c": 4.12, "along c": 2.88}, "birefringence_at_long_wavelengths": 0.557, "birefringence_at_589_nm": 1.238, "abbe_number": null, "onset_of_direct_absorption_at_1_per_μm_eV": 0.83, "onset_above_band_gap_eV": 0.15, "onset_of_direct_absorption_at_10_per_μm_eV": 1.5, "direct_absorption_at_589_nm_per_μm": 30, "efficiency_of_an_ideal_solar_cell_0.5_μm_thick_by_direct_absorption_percent": 19.4}, "ground_state": {"method": "r²SCAN+rVV10", "program": "dft", "energy_above_hull_meV_per_atom": 14, "magnetic_order": "none"}, "notes_on_the_results": {"notes": ["Spin–orbit coupling takes much of HSE06's gap, so this spectrum, which lacks it, may be far from the real one.", "Every transition is moved up by 0.12 eV, which makes the least direct gap 0.83 eV, as in HSE06. The band gap in HSE06 is 0.68 eV, and without phonons nothing is absorbed between the two.", "The transition across r²SCAN+rVV10's least direct gap, at a point near k = (0.06, 0, 0), is allowed: its Kane energy 2|p|²/m is 2.11 eV, as a mean over polarisations (2.0 across c and 2.3 along c).", "Up to 8 eV, the mean ε₂, smoothed by 0.1 eV, has a peak of 18 at 3.2 eV.", "Light of 589 nm lies above the direct gap, so the index there is the real part of a complex one, which we haven't tested and which can change fast with the wavelength. The mean index doesn't rise from 656 nm to 486, where it is 3.87 and 3.57, so it has no Abbe number.", "Sunlight (AM1.5G) offers 61.0 mA/cm² above the band gap of 0.68 eV, of which a film 500 nm thick on a mirror, with no reflection at its front, absorbs 52.3 by direct transitions. With only the radiative loss of a perfect absorber with that gap, a film's efficiency would be 19.4%.", "Spin–orbit coupling, which is left out, narrows the least direct gap by 0.52 eV, and may move the onsets by as much. A solar cell's efficiency could be far from this one.", "Spin–orbit coupling may invert these bands, which would make this spectrum's edge false."]}, "run_times": {"this_property": ["HSE06 single point with band energies (6 atoms, 72 k-points, bands at 3 k-points): 37 s on 16 vCPUs (Intel Xeon).", "r²SCAN+rVV10 single point with independent-particle optics (6 atoms, 144 k-points, 80 bands, k·p interpolation between the k-points): 42 s on 4 vCPUs (Intel Xeon).", "r²SCAN+rVV10 single point with independent-particle optics (6 atoms, 144 k-points, 1 k-point for the optics, 12 empty bands): 35 s on 4 vCPUs (Intel Xeon).", "Together these used 15 vCPU-minutes."]}}